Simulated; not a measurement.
{"formula": "C6H11N3O6", "space_group": "P-1", "property": "refractive index and optical absorption", "method": {"name": "r²SCAN+rVV10 by independent particles, moved to HSE06's gap, without excitons, local fields, phonons or spin–orbit coupling", "program": "dft", "known_error": "In our tests on three crystals of molecules or rare-gas atoms the refractive index was 6 to 9% too high, partly because their relaxed cells are denser than the measured ones."}, "notes": ["Local fields, which are strong in a molecule or a molecular ion, would lower the index most along its bonds, and can halve the birefringence, though they hardly changed a carbonate's.", "The nitrate ion also absorbs light near 4.1 eV, by an excitation within the ion, which a band gap leaves out (in water at 303 nm: Holliman et al., 2017, Sci. Rep. 7, 11105).", "The onsets rest on HSE06's gap, which is too narrow in such crystals, and leave out excitons, which lower a real edge and so take back much of that error, or reverse it. In our two tests, that gap lay 0.3 and 0.4 eV above the measured edge of absorption.", "Coordinates of k are in the reciprocal axes of the conventional cell.", "The remaining notes are on the crystal's structure and ground state.", "In a crystal of molecules, the gap in r²SCAN+rVV10 was typically 35 to 45% narrower than by G₀W₀ in our tests."], "caution": "Some of these results are doubtful; see the notes after them.", "structure": {"cell": {"a": 6.278, "b": 6.444, "c": 11.44, "alpha": 88.44, "beta": 79.07, "gamma": 82.27}, "sites": [["C", "2i", 0.0608, 0.2193, 0.2523], ["C", "2i", 0.1314, 0.6764, 0.8864], ["C", "2i", 0.224, 0.6657, 0.5664], ["C", "2i", 0.2347, 0.1284, 0.3158], ["C", "2i", 0.2484, 0.1544, 0.0385], ["C", "2i", 0.2605, 0.6276, 0.7779], ["H", "2i", 0.1524, 0.5403, 0.5328], ["H", "2i", 0.1669, 0.6537, 0.975], ["H", "2i", 0.175, 0.1921, 0.6972], ["H", "2i", 0.1845, 0.8091, 0.5187], ["H", "2i", 0.1926, 0.1896, 0.9549], ["H", "2i", 0.2905, -0.0135, 0.0485], ["H", "2i", 0.2996, 0.1419, 0.565], ["H", "2i", 0.4003, 0.625, 0.5559], ["H", "2i", 0.426, 0.5501, 0.7549], ["H", "2i", 0.3876, 0.2358, 0.0426], ["H", "2i", 0.4825, 0.0424, 0.7022], ["O", "2i", 0.0359, 0.7788, 0.1872], ["O", "2i", 0.2096, 0.1452, 0.4241], ["O", "2i", 0.2249, 0.6089, 0.3088], ["O", "2i", 0.3211, 0.1674, 0.6451], ["O", "2i", 0.3515, 0.6023, 0.1182], ["O", "2i", 0.4068, 0.0323, 0.247], ["N", "2i", 0.0664, 0.2299, 0.1338], ["N", "2i", 0.1397, 0.6929, 0.6937], ["N", "2i", 0.2062, 0.6618, 0.2054]], "relaxed_in": "r²SCAN+rVV10", "starting_structure": "a measured one from the Crystallography Open Database"}, "values": {"refractive_index_at_long_wavelengths": 1.65, "electronic_permittivity": 2.72, "refractive_index_at_589_nm": 1.68, "refractive_index_at_589_nm_by_polarisation": {"at 23° from b": 1.44, "at 50° from c": 1.76, "at 40° from c": 1.8}, "birefringence_at_long_wavelengths": 0.327, "birefringence_at_589_nm": 0.36, "abbe_number": 33, "onset_of_direct_absorption_at_1_per_μm_eV": 4.63, "onset_above_band_gap_eV": 0.13, "onset_of_direct_absorption_at_10_per_μm_eV": 5.13, "direct_absorption_at_589_nm_per_μm": 0, "efficiency_of_an_ideal_solar_cell_0.5_μm_thick_by_direct_absorption_percent": 0.0}, "ground_state": {"method": "r²SCAN+rVV10", "program": "dft", "energy_above_hull_meV_per_atom": 327, "magnetic_order": "none"}, "notes_on_the_results": {"notes": ["Every transition is moved up by 1.37 eV, which makes the least direct gap 4.59 eV, as in HSE06. The band gap in HSE06 is 4.50 eV, and without phonons nothing is absorbed between the two.", "The transition across r²SCAN+rVV10's least direct gap, at the zone-boundary point k = (0.5, 0, 0.5), is weak: its Kane energy 2|p|²/m is 0.03 eV, as a mean over polarisations. The first transition at that point whose mean Kane energy is 1 eV or more lies 0.74 eV higher.", "Some polarisation reaches 1 per μm at 4.59 eV, but from 4.85 to 5.08 eV none does, and only at 5.25 eV do they all. The first polarisation lies at 48° from b and the last at 22° from b, 60° apart. In between, the strongest absorption falls back to 0.00 per μm, at 4.98 eV.", "Up to 12 eV, the mean ε₂, smoothed by 0.1 eV, has 5 peaks, of which the lowest in energy and the most prominent are 3.4 at 5.3 eV, 2.4 at 6.4 eV, 3.6 at 7.1 eV and 1.7 at 10.4 eV.", "A weaker band lies below the main absorption, and the onset at 1 per μm may be either's.", "The remaining notes are on the crystal's structure and ground state.", "Its volume ends 7% smaller than in the measured structure from which it began. The calculation leaves out thermal and zero-point expansion."]}, "run_times": {"this_property": ["HSE06 single point with band energies (52 atoms, 12 k-points, bands at 6 k-points): 18 s on 16 vCPUs (AMD EPYC).", "r²SCAN+rVV10 single point with independent-particle optics (52 atoms, 50 k-points, 202 bands, k·p interpolation between the k-points): 89 s on 16 vCPUs (AMD EPYC).", "r²SCAN+rVV10 single point with independent-particle optics (52 atoms, 50 k-points, 1 k-point for the optics, 71 empty bands): 26 s on 16 vCPUs (AMD EPYC).", "Together these used 35 vCPU-minutes."]}}